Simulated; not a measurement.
{"formula": "V4CSe5", "space_group": "C2/m", "property": "electric field gradients and quadrupole couplings", "method": {"name": "r²SCAN", "program": "dft", "known_error": "In our tests on 74 crystals, none a known magnet or with a U, 83 quadrupole couplings lay typically 10% from the measured ones, but small ones can be far off, and in four salts with nearly degenerate d orbitals Fe's Mössbauer splittings were mostly 1.6 to 3 times too large."}, "notes": ["The gradients are for atoms at rest. Vzz is the tensor's principal value of largest size. A coupling is the size of eQVzz/h, for the isotope's tabulated quadrupole moment Q (Stone, IAEA, INDC(NDS)-0833, 2021). A site's number counts its element's sites in the structure's order.", "The gradients are those of the magnetic state, whose order, uneven filling of the orbitals or slight distortion can give a site a gradient or an asymmetry that the structure's symmetry forbids. Where it makes a site's atoms differ, the largest is given. An NQR line leaves out the hyperfine field of that order, which would split it.", "The remaining notes are on the crystal's structure and ground state.", "Without a U, r²SCAN can turn an insulating sulfide or selenide with moments into a metal, as r²SCAN did GaV₄S₈ in our tests, though most such metals had no gap in HSE06 either.", "r²SCAN can give a metal moments that are too large, or that the real one lacks, and can choose the wrong order."], "caution": "Some of these results are doubtful; see the notes after them.", "structure": {"cell": {"a": 15.929, "b": 3.331, "c": 6.926, "beta": 102.7}, "sites": [["V", "4i", 0.124, 0, 0.0642], ["V", "4i", 0.4994, 0, 0.2055], ["C", "2a", 0, 0, 0], ["Se", "2c", 0, 0, 0.5], ["Se", "4i", 0.3384, 0, 0.1625], ["Se", "4i", 0.3422, 0, 0.6725]], "relaxed_in": "r²SCAN", "starting_structure": "a calculated one from the Alexandria database"}, "values": {"sites": {"V1": {"Vzz_1e21_V_per_m2": 1.01, "asymmetry": 0.95, "Vzz_axis": "along b", "isotope": "51V", "quadrupole_coupling_size_MHz": 1.27, "highest_NQR_line_MHz": 0.246}, "V2": {"Vzz_1e21_V_per_m2": 0.97, "asymmetry": 0.41, "Vzz_axis": "along a", "isotope": "51V", "quadrupole_coupling_size_MHz": 1.22, "highest_NQR_line_MHz": 0.257}, "C": {"Vzz_1e21_V_per_m2": -1.74, "asymmetry": 0.21}, "Se1": {"Vzz_1e21_V_per_m2": -12.5, "asymmetry": 0.67}, "Se2": {"Vzz_1e21_V_per_m2": -4.1, "asymmetry": 0.25}, "Se3": {"Vzz_1e21_V_per_m2": -4.93, "asymmetry": 0.11}}}, "ground_state": {"method": "r²SCAN", "program": "dft", "energy_above_hull_meV_per_atom": 181, "magnetic_order": "antiferromagnetic"}, "notes_on_the_results": {"notes": ["By Löwdin's projections, V1's d orbitals hold 3.82 electrons, and dxy + dx²−y² − (dxz + dyz)/2 − dz² is +0.07, with z along the axis of Vzz; V2's d orbitals hold 3.78 electrons, and dxy + dx²−y² − (dxz + dyz)/2 − dz² is +0.11, with z along the axis of Vzz. These counts move charge from anions to cations, so they compare only between sites with like neighbours, and to about 0.03 electron. A positive imbalance makes Vzz more positive, but uneven p orbitals, which aren't counted, often outweigh it.", "At C, Se1, Se2 and Se3, a coarser mesh of k-points may change the gradient by up to a quarter, or by 0.04 × 10²¹ V/m² where it is small.", "Where the asymmetry is near 1, Vzz's sign and axis say little."]}, "run_times": {"this_property": ["r²SCAN single point with electric field gradients, 2 runs (10 atoms, spin-polarised): 3.2 min (1,125 k-points) and 7.0 min (2,450 k-points) on 16 vCPUs (AMD EPYC).", "r²SCAN single point (10 atoms, 525 k-points, spin-polarised): 2.1 min on 16 vCPUs (AMD EPYC).", "Together these used 3.3 vCPU-hours."]}}